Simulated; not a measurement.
{"formula": "Na5FeCl8", "space_group": "Cmmm", "property": "magnetocrystalline anisotropy and orbital moments", "method": {"name": "r²SCAN with spin–orbit coupling, in the projected form, by second variation", "program": "dft", "known_error": "On insulators with first-row d³ or high-spin d⁵ ions in our tests, it missed the measured anisotropy by up to 0.35 meV per magnetic atom. On eight of those in the DFT code, second variation missed by up to 0.13 meV, which was half of that crystal's measured value, and gave the wrong sign for one with a tiny anisotropy. r²SCAN has no unique form for spins that can tilt. On 60 random magnets with small cells, in the DFT code but with older PAW data and coarser k-meshes, the spin–orbit part in its multicollinear form, which we trust less, differed from the projected form's by a median of 21%, and had the other sign for 6. In the projected form, second variation came within 10% of self-consistent runs for 56 of the 58 of those that had both."}, "notes": ["These values belong to the calculated collinear order, which may well not be the real one, and another order would have others.", "In the calculated order, spins are opposed in half of the Fe–Fe pairs at 6.72 Å and in all at 7.77 Å. The real crystal's pattern can be another.", "The anisotropy is for 0 K, and includes the dipolar energy. We haven't tested the orbital moments against measurements.", "An element's sites are numbered as they come in the structure.", "The remaining notes are on the crystal's structure and ground state.", "In our tests on five chlorides and bromides, the gap in r²SCAN with a U was up to 1.5 eV too narrow.", "r²SCAN+U+rVV10 can choose the wrong magnetic order, or give one to a crystal that really has none."], "caution": "Some of these results are doubtful; see the notes after them.", "structure": {"cell": {"a": 7.765, "b": 10.97, "c": 7.827}, "sites": [["Na", "2a", 0, 0, 0], ["Na", "8m", 0.25, 0.25, 0.2424], ["Fe", "2d", 0, 0, 0.5], ["Cl", "4i", 0, 0.2488, 0], ["Cl", "4j", 0, 0.2223, 0.5], ["Cl", "8o", 0.2197, 0, 0.2845]], "relaxed_in": "r²SCAN+U+rVV10 (U = 2.5 eV on Fe)", "starting_structure": "a calculated one, made by putting other elements into a structure from the Materials Project or the Crystallography Open Database and relaxing it with the learned potential PET-OMat"}, "values": {"anisotropy_constant_MJ_per_m3": 0.052, "anisotropy_energy_meV_per_magnetic_atom": 0.11, "easy_axis": "[0.12 1 0]", "hard_axis": "[1 −0.06 0]", "direction_is_clear_of_the_known_error": false, "orbital_moments_μB": {"spins along [0.12 1 0]": {"Fe": 0.03, "Cl2": 0.001, "Cl3": 0.004}, "spins along c": {"Fe": 0.027, "Cl2": 0.003, "Cl3": 0.002}}}, "ground_state": {"method": "r²SCAN+U+rVV10", "program": "dft", "energy_above_hull_meV_per_atom": 9, "magnetic_order": "antiferromagnetic"}, "notes_on_the_results": {"notes": ["Spin–orbit coupling is added to the collinear state by second variation. In r²SCAN the spin moments within atomic spheres are Fe ±4.02, Cl2 ±0.10, Cl3 ±0.11 μB. This calculation leaves out the U, so its moments and gap differ from the ground state's. Without spin–orbit coupling, and on a rough k-mesh, the gap is about 1.7 eV.", "The easiest direction comes out as [0.12 1 0]. Spins along c cost 0.109 meV per magnetic atom more, and along [1 −0.06 0], the hardest, 0.118. The barrier between the first two is K = 0.052 MJ/m³. In our tests on insulators semilocal functionals have missed by as much as this K, so which direction is easiest is in some doubt. The order has less symmetry than the crystal, and this is for the domain whose spins are reversed by the shortest step along [1 −1 0] and kept by that along [110].", "In meV per magnetic atom, the energy along c less that along [0.12 1 0] is made of +0.104 from spin–orbit coupling in second variation and +0.005 from the dipolar fields between the atoms (without a sample's shape). Half the change in each element's spin–orbit energy is Na +0.000, Fe +0.057, Cl +0.046. That splits what two elements cause together equally between them, and would add up to the first part if second order were exact.", "Orbital moments are means over a site's atoms, projected on orthogonalised (Löwdin) atomic orbitals, in second variation, and positive where parallel to the atom's spin.", "The dipolar part is summed over the spin density of the run without spin–orbit coupling. It leaves out each atom's field on itself, taking an atom to be all the points that lie nearest to it.", "In its projected form, r²SCAN sees the spin density only along the direction that is being tested, so a tilt of the spins away from that direction has no exchange field.", "The finest k-mesh has 128 points, with a smearing of 0.05 eV. The directions are compared by their free energies at that smearing. The PAW data and the cutoff, of 561 eV, are the defaults of the DFT code."]}, "run_times": {"this_property": ["r²SCAN single point (28 atoms, 16 k-points, spin-polarised): 13 s on 8 vCPUs (Intel Xeon).", "NumPy and SciPy, dipolar sum over the spin density: 20 s on 8 vCPUs (Intel Xeon).", "r²SCAN single point with force-theorem magnetic anisotropy, continued from the converged state, 2 runs (28 atoms, 16 k-points, spin-polarised): 62 s and 2.3 min (128-point k-mesh for the non-self-consistent bands) on 8 vCPUs (Intel Xeon).", "Together these used 31 vCPU-minutes."]}}